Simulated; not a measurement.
{"formula": "VRuPd", "space_group": "Cmc2_1", "property": "Bader charges", "method": {"name": "r²SCAN, with Bader's analysis of the density", "program": "our DFT code", "known_error": "In our tests on over 100 crystals, our DFT code's and VASP's mean charges of an element differed by 0.01 e in the median, and by about 0.3 e at most, in perchlorates, where our DFT code's match a calculation with all the electrons."}, "notes": ["A Bader charge is not an oxidation state: in a salt it's usually smaller, and in an alloy it also counts how the atoms share the space.", "Our own script averages the atoms' charges, and gives any maximum of the density on a bond between two like atoms of a non-metal or metalloid to those atoms.", "Electrons between the atoms, as in an electride, count as an atom's unless the density has a maximum there."], "structure": {"cell": {"a": 2.931, "b": 12.881, "c": 4.415}, "sites": [["V", "4a", 0, 0.0856, 0], ["Ru", "4a", 0, 0.4311, 0.0025], ["Pd", "4a", 0, 0.2518, 0.6453]], "relaxed_in": "r²SCAN", "starting_structure": "a calculated one from the Alexandria database"}, "values": {"mean_charges_e": {"V": 1.16, "Ru": -0.74, "Pd": -0.43}, "mean_basin_volumes_Å3": {"V": 9.4, "Ru": 16.8, "Pd": 15.5}}, "ground_state": {"method": "r²SCAN", "program": "our DFT code", "energy_above_hull_meV_per_atom": 78, "magnetic_order": "none"}, "run_times": {"this_property": ["Our DFT code, r²SCAN single point with Bader charges (6 atoms, 1,120 k-points): 37 s on 4 vCPUs (AMD EPYC)."]}}